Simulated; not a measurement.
{"property": "how strain changes a point defect's energies", "host": "rock-salt TaC", "formula": "TaC", "defect": "Y on a site of Ta", "symbol": "Y_Ta", "method": "Plane-wave PAW DFT, in a supercell of 128 sites with 6×6×6 k-points, Methfessel–Paxton smearing of 0.2 eV and the defect's own symmetry, at 0 K and without vibrations, dispersion or spin–orbit coupling. It started on that site and was rattled and relaxed, and no other site was searched. PBEsol relaxed the atoms to 0.005 eV/Å without strain, and to 0.01 at each strain of the series. r²SCAN and RPBE each moved the atoms again, without strain. Each method has its own lattice and elastic constants, and its cutoff's middle is 390 eV in PBEsol, 450 eV in r²SCAN and 390 eV in RPBE. Each relaxed cell was searched for lower electronic states of that symmetry. A strained one starts from the unstrained structure and magnetic order, so another form may come lower under strain. Dipoles come from the stress less the perfect supercell's, averaged over the defect's own symmetry.", "known_error": "On about 4×4×4 k-points the main method (PBEsol, or RPBE in Fe, Co and Ni) missed 63 measured volumes of solutes and vacancies in elemental metals by just over 25% of their mean size on average, with every clear sign right, which narrowly fails a mark that was set beforehand. It was worst in iron and for both vacancies that were checked, whose contractions came out about twice the measured ones. No compound was checked. The series' departures from straight lines depend on the k-mesh, and are unsure.", "definitions": "Strain and stress are positive in tension. The conventional cell's a lies along x and its b in the plane of x and y, and tensors are listed as xx, yy, zz, yz, xz and xy. The elastic dipole is minus the formation energy's slope in the strain, with the atoms' chemical potentials fixed. The relaxation volume is that energy's slope in the pressure, where 1 Å³ is 6.24 meV/GPa. It's the crystal's change of volume at a fixed number of sites. An atom's listed neighbours are only its nearest, and may leave out bonds that are over about a tenth longer. Under biaxial strain the crystal is a film on the named plane with a free face, and under uniaxial stress a bar along the named direction with free sides, both by linear elasticity.", "notes": [], "host_crystal": {"space_group": "Fm-3m", "a_b_c_Å": {"PBEsol": [4.439, 4.439, 4.439], "r²SCAN": [4.462, 4.462, 4.462], "RPBE": [4.495, 4.495, 4.495]}, "volume_per_atom_Å3": {"PBEsol": 10.93, "r²SCAN": 11.1, "RPBE": 11.36}, "bulk_modulus_GPa": {"PBEsol": 341, "r²SCAN": 336, "RPBE": 310}, "elastic_constants_in_PBEsol_GPa": {"C11": 774, "C12": 125, "C44": 185}}, "structure_in_PBEsol": {"point_group_within_0.04_Å": "m-3m", "in_words": "One Y has 6 C at 2.31 Å, and lies on a site of Ta, which in the perfect crystal has 6 neighbours at a mean 2.22 Å.", "nearest_atoms_Å": ["Y 0.00 0.00 0.00", "C 2.31 0.00 0.00", "C 0.00 0.00 -2.31", "C 0.00 0.00 2.31", "C 0.00 -2.31 0.00", "C 0.00 2.31 0.00", "C -2.31 0.00 0.00"]}, "Bader_charges_and_volumes_in_PBEsol": "Y +1.60 e and 11.1 Å³; the perfect host's C -1.86 e and 10.9 Å³; the perfect host's Ta +1.86 e and 10.9 Å³", "elastic_dipole_eV": {"PBEsol": [13.4, 13.4, 13.4, 0.0, 0.0, 0.0], "r²SCAN": [14.3, 14.3, 14.3, 0.0, 0.0, 0.0], "RPBE": [13.1, 13.1, 13.1, 0.0, 0.0, 0.0]}, "relaxation_volume_Å3": {"PBEsol": 6.3, "r²SCAN": 6.8, "RPBE": 6.8}, "slopes_of_the_formation_energy": {"meV_per_%_of_biaxial_strain": {"(0 0 1)": {"PBEsol": -225, "r²SCAN": -235, "RPBE": -216}}, "meV_per_%_of_strain_under_uniaxial_stress": {"[1 0 0]": {"PBEsol": -97, "r²SCAN": -100, "RPBE": -92}}}, "agreement_of_the_methods": "Each of the defect's volumes and slopes has 3 methods. Of the 3 that aren't close to zero, they agree on every sign, and their range is a median 8% of the largest size.", "series_in_PBEsol": {"hydrostatic_pressure": {"volume_change_%": [-1.5, 0.0, 1.5], "pressure_GPa": [5.29, 0.0, -4.95], "defect": {"change_in_formation_energy_meV": [202, 0, -200], "mean_distance_from_Y_to_its_6_nearest_C_Å": [2.297, 2.31, 2.323]}}, "biaxial_strain_on_(0 0 1)": {"strain_%": [-2.0, -1.0, 0.0, 1.0, 2.0], "stress_GPa": [-19.39, -9.12, 0.0, 8.07, 15.18], "volume_change_per_unit_strain": 1.68, "defect": {"change_in_formation_energy_meV": [458, 227, 0, -221, -433], "mean_distance_from_Y_to_its_6_nearest_C_Å": [2.281, 2.295, 2.31, 2.325, 2.34]}}, "uniaxial_stress_along_[1 0 0]": {"strain_%": [-1.0, 0.0, 1.0], "stress_GPa": [-7.78, 0.0, 7.0], "volume_change_per_unit_strain": 0.72, "defect": {"change_in_formation_energy_meV": [98, 0, -96], "mean_distance_from_Y_to_its_6_nearest_C_Å": [2.304, 2.31, 2.317]}}}, "run_times": ["PBEsol relaxation, in the DFT code (128 atoms): 50 s on 32 vCPUs (AMD EPYC).", "PBEsol relaxation and search for lower states of the perfect supercell, in the DFT code (128 atoms): 142 s on 32 vCPUs (Intel Xeon).", "PBEsol relaxation and search for lower states, in the DFT code (128 atoms): 825 s on 32 vCPUs (Intel Xeon).", "PBEsol relaxations and searches for lower states under strain of the perfect supercell, in the DFT code, 3 runs (128 atoms): 517 to 1,836 s each on 32 vCPUs (AMD EPYC, Intel Xeon).", "PBEsol relaxations and searches for lower states under strain, in the DFT code, 3 runs (128 atoms): 906 to 3,588 s each on 32 vCPUs (AMD EPYC, Intel Xeon).", "r²SCAN relaxation and search for lower states of the perfect supercell, in the DFT code (128 atoms): 193 s on 32 vCPUs (AMD EPYC).", "r²SCAN relaxation and search for lower states, in the DFT code (128 atoms): 755 s on 32 vCPUs (Intel Xeon).", "RPBE relaxation and search for lower states of the perfect supercell, in the DFT code (128 atoms): 167 s on 32 vCPUs (Intel Xeon).", "RPBE relaxation and search for lower states, in the DFT code (128 atoms): 529 s on 32 vCPUs (Intel Xeon)."]}